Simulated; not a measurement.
{"formula": "Y2Pt3ZnSn4", "space_group": "P-4m2", "property": "Bader charges", "method": {"name": "r²SCAN, with Bader's analysis of the density", "program": "our DFT code", "known_error": "In our tests on over 100 crystals, our DFT code's and VASP's mean charges of an element differed by 0.01 e in the median, and by about 0.3 e at most, in perchlorates, where our DFT code's match a calculation with all the electrons."}, "notes": ["Sites are numbered by element in the order of the structure's list, and are given only where an element's atoms differ by 0.05 e or more.", "A Bader charge is not an oxidation state: in a salt it's usually smaller, and in an alloy it also counts how the atoms share the space.", "Our own script averages the atoms' charges, and gives any maximum of the density on a bond between two like atoms of a non-metal or metalloid to those atoms.", "Electrons between the atoms, as in an electride, count as an atom's unless the density has a maximum there.", "The values leave out spin–orbit coupling.", "The remaining notes are on the crystal's structure and ground state.", "r²SCAN puts grey tin, the reference for Sn, about 0.1 eV per atom too far below white tin, the metal (against the real difference in Mehl et al., arXiv:2010.07168). So a metal's formation energy can be about 0.1 eV too high for each Sn atom, as our fit to measured intermetallics also finds, with a wide scatter. That changes its energy above the hull only where elemental Sn is a competing phase."], "structure": {"cell": {"a": 4.329, "c": 11.5}, "sites": [["Y", "2g", 0, 0.5, 0.2391], ["Pt", "1a", 0, 0, 0], ["Pt", "2g", 0, 0.5, 0.6392], ["Zn", "1b", 0.5, 0.5, 0], ["Sn", "1c", 0.5, 0.5, 0.5], ["Sn", "1d", 0, 0, 0.5], ["Sn", "2g", 0, 0.5, 0.8632]], "relaxed_in": "r²SCAN", "starting_structure": "a guess, made by putting other elements into a known structure and scaling its cell"}, "values": {"mean_charges_e": {"Y": 1.78, "Pt": -1.54, "Zn": 0.09, "Sn": 0.24}, "charges_of_unlike_sites_e": {"Pt1": -1.33, "Pt2": -1.64, "Sn1": 0.55, "Sn2": 0.55, "Sn3": -0.07}, "mean_basin_volumes_Å3": {"Y": 17.2, "Pt": 26.8, "Zn": 15.7, "Sn": 21.2}}, "ground_state": {"method": "r²SCAN", "program": "our DFT code", "energy_above_hull_meV_per_atom": 115, "magnetic_order": "none"}, "run_times": {"this_property": ["Our DFT code, r²SCAN single point with Bader charges (10 atoms, 384 k-points): 35 s on 4 vCPUs (AMD EPYC)."]}}